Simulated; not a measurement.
{"series": "Ions by the loss of H from CH2Brₙ, in the gas", "what_changes": "the number of Br ligands, n", "about": "These values are gathered from the members' own records, and the series may have further members that aren't given here. A pair of members is compared in the methods that have both. The methods disagree on it if two put it in opposite orders, each by more than any stated margin, and it's otherwise too close to tell if one is within that margin. Signs are counted likewise. A percentage is null where the mean size is within the margin. Agreement between methods doesn't show that they're right.", "quantities": [{"quantity": "the threshold at 0 K of dissociative attachment, with the electron on what is lost, in eV", "methods_and_checks": ["A threshold is the least energy that an electron has to bring for the parts at rest, with no barrier or resonance calculated, and a negative one means that the step gives out energy. Single points in PySCF, in a triple-zeta basis with diffuse functions (quadruple zeta for CCSD(T)), on ωB97X-D3(BJ) structures, with a shared spin–orbit shift and, unless the value is vertical, zero-point energy. A member may never have been made. Each ion has the lowest form that any start reached. Other isomers weren't searched for, and may lie lower. Thresholds of attachment aren't checked against measurements."], "members": [{"member": "e⁻ + CH2 → CH + H⁻", "ωB97M-V": 3.53, "PBE0-D3(BJ)": 3.92, "r²SCAN-D4": 4.01, "B2GP-PLYP-D3(BJ)": 3.81, "CCSD(T)": 3.56}, {"member": "e⁻ + CH2Br → CHBr + H⁻", "note": "The methods disagree on the spin of CHBr: the triplet is lower in PBE0-D3(BJ), by up to 0.05 eV. The relaxed CHBr is taken as the singlet in every method. In the reference determinant of CCSD(T), CHBr is a mixture of spins (⟨S²⟩ is 0.43, against 0.00 for a pure singlet), which makes CCSD(T) less sure.", "ωB97M-V": 3.58, "PBE0-D3(BJ)": 3.93, "r²SCAN-D4": 3.74, "B2GP-PLYP-D3(BJ)": 3.9, "CCSD(T)": 3.63}, {"member": "e⁻ + CH2Br2 → CHBr2 + H⁻", "ωB97M-V": 3.36, "PBE0-D3(BJ)": 3.37, "r²SCAN-D4": 3.21, "B2GP-PLYP-D3(BJ)": 3.53, "CCSD(T)": 3.4}], "agreement": {"margin": 0.05, "all methods": {"on_each_member's_sign": {"agree": 3, "disagree": 0}, "on_each_pair's_order": {"agree": 2, "disagree": 1}}, "PBE0-D3(BJ) against ωB97M-V": {"on_each_member's_sign": {"agree": 3, "disagree": 0}, "on_each_pair's_order": {"agree": 2, "disagree": 0, "too_close_to_tell": 1}, "mean_difference": 0.25, "mean_absolute_difference_as_percent_of_the_mean_size": 7.2, "mean_absolute_difference_in_changes_between_members_as_percent_of_their_mean_size": 172.7}, "r²SCAN-D4 against ωB97M-V": {"on_each_member's_sign": {"agree": 3, "disagree": 0}, "on_each_pair's_order": {"agree": 2, "disagree": 0, "too_close_to_tell": 1}, "mean_difference": 0.163, "mean_absolute_difference_as_percent_of_the_mean_size": 7.5, "mean_absolute_difference_in_changes_between_members_as_percent_of_their_mean_size": 286.4}, "B2GP-PLYP-D3(BJ) against ωB97M-V": {"on_each_member's_sign": {"agree": 3, "disagree": 0}, "on_each_pair's_order": {"agree": 2, "disagree": 0, "too_close_to_tell": 1}, "mean_difference": 0.257, "mean_absolute_difference_as_percent_of_the_mean_size": 7.4, "mean_absolute_difference_in_changes_between_members_as_percent_of_their_mean_size": 68.2}, "CCSD(T) against ωB97M-V": {"on_each_member's_sign": {"agree": 3, "disagree": 0}, "on_each_pair's_order": {"agree": 2, "disagree": 0, "too_close_to_tell": 1}, "mean_difference": 0.04, "mean_absolute_difference_as_percent_of_the_mean_size": 1.1, "mean_absolute_difference_in_changes_between_members_as_percent_of_their_mean_size": 9.1}}}, {"quantity": "the threshold at 0 K of dissociative ionisation, in eV", "methods_and_checks": ["A threshold is the least energy that an electron has to bring for the parts at rest, with no barrier or resonance calculated, and a negative one means that the step gives out energy. Single points in PySCF, in a triple-zeta basis with diffuse functions (quadruple zeta for CCSD(T)), on ωB97X-D3(BJ) structures, with a shared spin–orbit shift and, unless the value is vertical, zero-point energy. A member may never have been made. Each ion has the lowest form that any start reached. Other isomers weren't searched for, and may lie lower. The check that follows covers only the members that are marked as within it. On 16 measured thresholds of dissociative ionisation (of halomethanes, three hydrides and three carbonyls), ωB97M-V is off by a mean of 0.25 eV (2.1%), which passes the limit of 3% that was set beforehand, as do its trends."], "members": [{"member": "e⁻ + CH2 → CH⁺ + H + 2 e⁻", "ωB97M-V": 14.96, "PBE0-D3(BJ)": 15.49, "r²SCAN-D4": 15.64, "B2GP-PLYP-D3(BJ)": 15.1, "CCSD(T)": 14.87}, {"member": "e⁻ + CH2Br → CHBr⁺ + H + 2 e⁻", "ωB97M-V": 13.33, "PBE0-D3(BJ)": 13.35, "r²SCAN-D4": 13.35, "B2GP-PLYP-D3(BJ)": 13.24, "CCSD(T)": 13.29}, {"member": "e⁻ + CH2Br2 → CHBr2⁺ + H + 2 e⁻", "note": "It's within the check.", "ωB97M-V": 12.17, "PBE0-D3(BJ)": 12.07, "r²SCAN-D4": 12.0, "B2GP-PLYP-D3(BJ)": 12.07, "CCSD(T)": 12.2}], "agreement": {"margin": 0.05, "all methods": {"on_each_member's_sign": {"agree": 3, "disagree": 0}, "on_each_pair's_order": {"agree": 3, "disagree": 0}}, "PBE0-D3(BJ) against ωB97M-V": {"on_each_member's_sign": {"agree": 3, "disagree": 0}, "on_each_pair's_order": {"agree": 3, "disagree": 0}, "mean_difference": 0.15, "mean_absolute_difference_as_percent_of_the_mean_size": 1.6, "mean_absolute_difference_in_changes_between_members_as_percent_of_their_mean_size": 22.6}, "r²SCAN-D4 against ωB97M-V": {"on_each_member's_sign": {"agree": 3, "disagree": 0}, "on_each_pair's_order": {"agree": 3, "disagree": 0}, "mean_difference": 0.177, "mean_absolute_difference_as_percent_of_the_mean_size": 2.2, "mean_absolute_difference_in_changes_between_members_as_percent_of_their_mean_size": 30.5}, "B2GP-PLYP-D3(BJ) against ωB97M-V": {"on_each_member's_sign": {"agree": 3, "disagree": 0}, "on_each_pair's_order": {"agree": 3, "disagree": 0}, "mean_difference": -0.0167, "mean_absolute_difference_as_percent_of_the_mean_size": 0.8, "mean_absolute_difference_in_changes_between_members_as_percent_of_their_mean_size": 8.6}, "CCSD(T) against ωB97M-V": {"on_each_member's_sign": {"agree": 3, "disagree": 0}, "on_each_pair's_order": {"agree": 3, "disagree": 0}, "mean_difference": -0.0333, "mean_absolute_difference_as_percent_of_the_mean_size": 0.4, "mean_absolute_difference_in_changes_between_members_as_percent_of_their_mean_size": 4.3}}}, {"quantity": "the threshold at 0 K of dissociative attachment, with the electron on what remains, in eV", "methods_and_checks": ["A threshold is the least energy that an electron has to bring for the parts at rest, with no barrier or resonance calculated, and a negative one means that the step gives out energy. Single points in PySCF, in a triple-zeta basis with diffuse functions (quadruple zeta for CCSD(T)), on ωB97X-D3(BJ) structures, with a shared spin–orbit shift and, unless the value is vertical, zero-point energy. A member may never have been made. Each ion has the lowest form that any start reached. Other isomers weren't searched for, and may lie lower. Thresholds of attachment aren't checked against measurements."], "members": [{"member": "e⁻ + CH2 → CH⁻ + H", "ωB97M-V": 3.06, "PBE0-D3(BJ)": 3.11, "r²SCAN-D4": 3.16, "B2GP-PLYP-D3(BJ)": 3.13, "CCSD(T)": 3.09}, {"member": "e⁻ + CH2Br → CHBr⁻ + H", "ωB97M-V": 2.92, "PBE0-D3(BJ)": 2.93, "r²SCAN-D4": 2.9, "B2GP-PLYP-D3(BJ)": 2.92, "CCSD(T)": 2.88}, {"member": "e⁻ + CH2Br2 → CHBr2⁻ + H", "ωB97M-V": 2.44, "PBE0-D3(BJ)": 2.42, "r²SCAN-D4": 2.33, "B2GP-PLYP-D3(BJ)": 2.43, "CCSD(T)": 2.39}], "agreement": {"margin": 0.05, "all methods": {"on_each_member's_sign": {"agree": 3, "disagree": 0}, "on_each_pair's_order": {"agree": 3, "disagree": 0}}, "PBE0-D3(BJ) against ωB97M-V": {"on_each_member's_sign": {"agree": 3, "disagree": 0}, "on_each_pair's_order": {"agree": 3, "disagree": 0}, "mean_difference": 0.0133, "mean_absolute_difference_as_percent_of_the_mean_size": 1.0, "mean_absolute_difference_in_changes_between_members_as_percent_of_their_mean_size": 11.3}, "r²SCAN-D4 against ωB97M-V": {"on_each_member's_sign": {"agree": 3, "disagree": 0}, "on_each_pair's_order": {"agree": 3, "disagree": 0}, "mean_difference": -0.01, "mean_absolute_difference_as_percent_of_the_mean_size": 2.7, "mean_absolute_difference_in_changes_between_members_as_percent_of_their_mean_size": 33.9}, "B2GP-PLYP-D3(BJ) against ωB97M-V": {"on_each_member's_sign": {"agree": 3, "disagree": 0}, "on_each_pair's_order": {"agree": 3, "disagree": 0}, "mean_difference": 0.02, "mean_absolute_difference_as_percent_of_the_mean_size": 1.0, "mean_absolute_difference_in_changes_between_members_as_percent_of_their_mean_size": 12.9}, "CCSD(T) against ωB97M-V": {"on_each_member's_sign": {"agree": 3, "disagree": 0}, "on_each_pair's_order": {"agree": 3, "disagree": 0}, "mean_difference": -0.02, "mean_absolute_difference_as_percent_of_the_mean_size": 1.4, "mean_absolute_difference_in_changes_between_members_as_percent_of_their_mean_size": 12.9}}}]}